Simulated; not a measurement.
{"material": "amorphous Si₅₃B₃₆Zr₁₁ oxide", "family": "silicate glasses and oxynitrides", "design": {"base": "Si", "second": "Zr", "second_percent": 11, "third": "B", "third_percent": 36, "fourth": null, "fourth_percent": 0, "nitrogen": 0}, "nominal_atomic_percent": {"B": 12.77, "O": 64.54, "Si": 18.79, "Zr": 3.9}, "method": "One cell of this glass, which learned potentials quenched from the melt and DFT then relaxed. One cell's values scatter about the glass's. Springs kept the hot anions from pairing. So fast a quench leaves more disorder than a real glass has, and the composition may really crystallise or unmix. VASP then calculated the cells in r²SCAN+rVV10 at one k-point, without spin. A cell counts as relaxed if no force is over 0.15 eV/Å. A learned potential proposes how the ions follow a strain or a field, and directions in which it slides are pinned. That can leave one cell's modulus a fifth too high. The moduli are Voigt's averages, an upper bound. Neighbours are counted within 1.32 times the cation's usual distance to its three nearest anions, and their means are over the cations. The mean bond length averages each kind of bond's median. The formation energy is from the elements' crystals and molecules, whose runs had their own cutoff and k-meshes, with no correction. The electrons' responses are plain r²SCAN's. The spectrum is of independent electrons on a finer mesh, with the empty bands raised by HSE06's shift. Tauc's line is fitted where α is 30,000 to 100,000 per cm, and no gap is given where it ends well below the cells' lowest transitions. The index is at 633 nm, from ε∞ in a finite field, with that spectrum's dispersion.", "check_against_measurements": {"summary": "Against measurements on dense films and bulk glasses of oxides and oxynitrides, this method's mean error, and its root-mean-square error in a change, were: density 1% low and 5% (45 cases); Young's modulus 18% low and 21% (29 cases); index 1% high and 3% (34 cases); dielectric constant κ 3% low and 37% (76 cases); Tauc gap 13% low and 23% (31 cases, and 1 with no value). Over amorphous materials of all sorts, they were 1% high and 2% for 50 bond lengths, and 1% high and 13% for 53 coordination numbers. No formation energy or thermal conductivity was compared.", "properties": {"density": {"bar": "met", "least_change_taken_as_resolved": "12%"}, "Young's modulus": {"bar": "missed, with an error in a change of 21% (23% among films), against a bar of 11% and 64% for predicting no change", "least_change_taken_as_resolved": "26%"}, "refractive index": {"bar": "missed, with an error in a change of 4.1% among films, against a bar of 3.5% and 19% for predicting no change", "least_change_taken_as_resolved": "7%"}, "dielectric constant κ": {"bar": "missed, with an error in a change of 37% (45% among films), against a bar of 15% and 90% for predicting no change", "least_change_taken_as_resolved": "57%"}, "Tauc gap": {"bar": "missed, with an error in a change of 23%, against a bar of 9% and 39% for predicting no change", "least_change_taken_as_resolved": "26%"}, "mean bond length": {"bar": "missed, with an error in a change of 2.7% among films, against a bar of 2% and 22% for predicting no change", "least_change_taken_as_resolved": "4%"}, "mean coordination number": {"bar": "missed, with an error in a change of 13% (15% among films), against a bar of 10% and 69% for predicting no change", "least_change_taken_as_resolved": "17%"}}}, "atoms_in_the_cell": {"B": 12, "O": 62, "Si": 18, "Zr": 4}, "density_g_per_cm3": 2.552, "youngs_modulus_gpa": 52.062, "mean_coordination": 3.882, "mean_bond_length_angstrom": 1.637, "formation_energy_ev_per_atom": -2.893, "static_dielectric_constant": 4.87, "refractive_index": 1.563, "tauc_gap_ev": 5.957, "bulk_modulus_gpa": 39.77, "shear_modulus_gpa": 20.308, "electronic_dielectric_constant": 2.408, "hse06_gap_between_levels_at_gamma_ev": 5.911, "failures": [], "structure_from_the_learned_potential": {"cubic_cell_side_angstrom": 10.936, "positions_angstrom": {"B": [[3.207, 8.334, 9.016], [4.513, 2.607, 4.777], [10.537, 5.045, 4.459], [4.618, 10.491, 9.058], [9.892, 7.297, 2.607], [10.812, 10.505, 10.036], [7.016, 9.563, 10.778], [7.717, 0.943, 4.643], [1.06, 1.918, 4.345], [7.381, 9.444, 4.191], [8.526, 5.364, 6.037], [0.021, 0.471, 2.623]], "O": [[8.72, 6.622, 2.872], [3.574, 9.662, 8.686], [8.558, 9.065, 4.738], [7.019, 10.784, 4.242], [0.459, 1.305, 1.629], [5.066, 3.837, 8.192], [10.165, 10.347, 2.628], [7.828, 4.245, 5.652], [10.703, 9.475, 10.916], [10.605, 7.372, 7.613], [7.231, 8.931, 9.579], [2.549, 0.442, 6.76], [9.906, 4.413, 3.404], [5.539, 1.57, 1.375], [4.547, 1.625, 3.866], [1.695, 2.693, 3.439], [8.276, 10.559, 7.744], [1.873, 8.221, 1.064], [6.92, 4.785, 9.986], [10.623, 10.426, 6.484], [0.416, 2.915, 9.64], [4.443, 7.847, 1.838], [5.471, 6.447, 7.938], [0.55, 7.022, 10.064], [10.678, 7.769, 3.593], [7.335, 2.127, 4.106], [6.626, 8.86, 0.93], [1.018, 2.258, 5.648], [6.546, 8.589, 3.512], [0.889, 5.36, 4.567], [9.319, 5.687, 9.49], [0.738, 10.423, 8.995], [2.204, 2.944, 7.83], [5.805, 6.303, 5.524], [2.384, 4.709, 9.721], [6.246, 2.272, 9.877], [4.571, 0.229, 10.236], [8.786, 0.927, 5.49], [2.306, 7.906, 8.106], [4.594, 4.008, 10.859], [3.063, 5.863, 1.021], [2.206, 3.377, 0.984], [1.192, 8.549, 5.644], [6.764, 8.559, 6.961], [3.632, 2.707, 5.802], [4.842, 10.268, 2.5], [2.799, 5.721, 6.493], [7.247, 4.481, 3.043], [9.837, 1.722, 7.799], [3.672, 7.773, 10.168], [5.405, 3.68, 4.832], [10.012, 0.672, 10.211], [8.819, 4.701, 0.958], [7.117, 10.934, 10.835], [0.51, 0.7, 3.959], [8.027, 6.29, 6.87], [9.832, 5.503, 5.603], [10.253, 7.348, 1.307], [3.012, 1.031, 1.864], [5.7, 10.6, 8.233], [8.842, 3.06, 9.867], [0.515, 5.101, 8.078]], "Si": [[3.281, 7.445, 0.786], [1.371, 3.895, 8.801], [8.48, 4.574, 10.313], [8.669, 5.05, 2.513], [1.846, 2.137, 1.909], [5.892, 1.049, 10.817], [10.632, 6.37, 8.856], [5.683, 3.782, 9.663], [9.997, 2.061, 9.388], [7.016, 9.644, 8.121], [7.006, 3.668, 4.398], [0.41, 8.05, 0.37], [2.347, 2.008, 6.549], [9.383, 0.446, 6.922], [5.624, 8.887, 2.21], [4.52, 0.886, 2.42], [6.52, 6.961, 6.826], [3.095, 4.486, 0.207]], "Zr": [[1.551, 9.728, 7.351], [4.612, 5.081, 6.676], [1.051, 6.553, 6.228], [10.458, 9.499, 4.514]]}}, "structure_relaxed_by_dft": {"cubic_cell_side_angstrom": 10.903, "positions_angstrom": {"B": [[3.306, 8.35, 9.077], [4.399, 2.611, 4.732], [10.369, 4.723, 4.479], [4.649, 10.534, 8.99], [10.064, 7.105, 2.879], [10.671, 10.413, 10.087], [6.999, 9.521, 10.693], [7.661, 1.031, 4.707], [0.89, 1.907, 4.307], [7.474, 9.499, 4.136], [8.384, 5.345, 6.012], [0.256, 0.303, 2.538]], "O": [[8.84, 6.49, 3.022], [3.641, 9.662, 8.621], [8.742, 9.208, 4.518], [7.018, 10.794, 4.318], [0.61, 1.168, 1.54], [4.977, 3.909, 8.095], [0.084, 9.887, 2.563], [7.585, 4.285, 5.67], [10.485, 9.343, 0.015], [10.601, 7.34, 7.521], [7.153, 8.903, 9.475], [2.489, 0.445, 6.818], [9.678, 4.129, 3.43], [5.649, 1.632, 1.349], [4.537, 1.617, 3.846], [1.697, 2.55, 3.431], [8.325, 10.491, 7.721], [1.944, 8.272, 0.904], [6.848, 4.791, 9.901], [10.634, 10.444, 6.443], [0.431, 2.877, 9.702], [4.462, 7.856, 1.911], [5.364, 6.533, 7.828], [0.403, 6.957, 10.098], [10.785, 7.462, 3.999], [7.228, 2.177, 4.111], [6.657, 8.809, 0.894], [0.896, 2.183, 5.626], [6.653, 8.606, 3.483], [0.766, 4.972, 4.54], [9.204, 5.689, 9.364], [0.669, 10.338, 9.072], [2.121, 2.963, 7.779], [5.668, 6.376, 5.414], [2.332, 4.72, 9.696], [6.218, 2.285, 9.742], [4.591, 0.267, 10.191], [8.68, 1.108, 5.601], [2.299, 7.889, 8.327], [4.545, 3.967, 10.779], [3.099, 5.898, 0.995], [2.191, 3.434, 1.039], [1.322, 8.568, 5.703], [6.693, 8.631, 6.822], [3.5, 2.68, 5.734], [4.962, 10.287, 2.452], [2.654, 5.831, 6.343], [7.103, 4.532, 3.011], [9.856, 1.71, 7.854], [3.915, 7.848, 10.192], [5.24, 3.728, 4.769], [9.92, 0.652, 10.27], [8.726, 4.78, 0.935], [7.117, 10.897, 10.768], [0.136, 0.815, 3.879], [7.936, 6.382, 6.739], [9.709, 5.301, 5.614], [10.512, 7.272, 1.621], [3.135, 1.084, 1.769], [5.728, 10.678, 8.161], [8.811, 3.069, 9.891], [0.442, 5.046, 8.059]], "Si": [[3.362, 7.479, 0.78], [1.315, 3.881, 8.8], [8.406, 4.598, 10.249], [8.583, 4.976, 2.515], [1.909, 2.111, 1.87], [5.927, 1.087, 10.743], [10.571, 6.349, 8.792], [5.617, 3.789, 9.559], [9.963, 2.044, 9.444], [6.995, 9.659, 8.029], [6.845, 3.709, 4.365], [0.404, 8.005, 0.436], [2.245, 1.991, 6.523], [9.389, 0.482, 6.914], [5.69, 8.871, 2.201], [4.617, 0.931, 2.38], [6.416, 7.035, 6.701], [3.072, 4.507, 0.2]], "Zr": [[1.578, 9.655, 7.471], [4.474, 5.171, 6.587], [0.86, 6.504, 5.953], [10.69, 9.444, 4.557]]}}, "run_times": ["melt and quench on the learned potential PET-MAD-S 1.6 (with VASP's single points, to correct its pressure), 6 runs (96 to 101 atoms): 3,703 to 5,722 s each on 4 vCPUs (AMD EPYC, Intel Xeon).", "r²SCAN+rVV10 relaxation in VASP, 6 runs (96 to 101 atoms): 261 to 1,079 s each on 16 vCPUs (AMD EPYC, Intel Xeon).", "r²SCAN response to a field in VASP, 4 runs (96 to 101 atoms): 619 to 2,429 s each on 16 vCPUs (AMD EPYC, Intel Xeon).", "r²SCAN+rVV10 force constants in VASP, 4 runs (96 to 101 atoms): 506 to 676 s each on 16 vCPUs (AMD EPYC).", "r²SCAN+rVV10 elastic constants in VASP, 6 runs (96 to 101 atoms): 584 to 1,042 s each on 16 vCPUs (AMD EPYC, Intel Xeon).", "HSE06 levels in VASP, 4 runs (96 to 101 atoms): 96 to 168 s each on 16 vCPUs (AMD EPYC, Intel Xeon).", "r²SCAN optical spectrum in VASP, 4 runs (96 to 101 atoms): 348 to 851 s each on 16 vCPUs (AMD EPYC).", "r²SCAN response to a field in VASP (again, by damped steps, as the Born charges had missed their sum rule), 2 runs (96 to 101 atoms): 1,397 to 1,706 s each on 16 vCPUs (AMD EPYC, Intel Xeon)."]}